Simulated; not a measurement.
{"formula": "RbYAuTe3", "space_group": "Cmcm", "property": "plasma frequency and Fermi velocity", "method": {"name": "r²SCAN+rVV10", "program": "The DFT code and BoltzTraP2 26.3.1", "known_error": "In our tests on 28 metals, its plasma frequencies missed the measured ones by 13% in the median and were mostly too high, most of all in the magnets Fe and FeSn, at 1.7 and 2.6 times the measured."}, "notes": ["BoltzTraP2 interpolated the bands from 705 irreducible k-points. The sums over the Fermi surface are at 300 K, without spin–orbit coupling. The plasma frequency is Drude's, unscreened. All electrons are taken to have one mean free path λ, which isn't calculated. Correlations that make electrons heavier are left out."], "structure": {"cell": {"a": 4.22, "b": 16.65, "c": 11.272}, "sites": [["Rb", "4c", 0, 0.2454, 0.25], ["Y", "4a", 0, 0, 0], ["Au", "4c", 0, 0.5346, 0.25], ["Te", "4c", 0, 0.9263, 0.25], ["Te", "8f", 0, 0.3705, 0.5514]], "relaxed_in": "r²SCAN+rVV10", "starting_structure": "a calculated one from the Open Quantum Materials Database"}, "values": {"plasma_frequency_eV": 2.12, "rms_fermi_velocity_1e5_m_per_s": 3.55, "resistivity_times_mean_free_path_1e-16_ohm_m2": 45.3, "lowest_plasma_frequency_eV": 0.4, "highest_plasma_frequency_eV": 2.64, "resistivity_times_mean_free_path_along_best_axis_1e-16_ohm_m2": 27.2, "resistivity_times_mean_free_path_along_worst_axis_1e-16_ohm_m2": 806}, "ground_state": {"method": "r²SCAN+rVV10", "program": "dft", "energy_above_hull_meV_per_atom": 65, "magnetic_order": "none"}, "notes_on_the_results": {"notes": ["The plasma frequency is 2.64 eV along a, 2.52 along c and 0.40 along b, with a root mean square of 2.12. On their own k-mesh, these sums have 0.45 states per eV and atom at the Fermi level.", "The resistivity times λ is 27.2 × 10⁻¹⁶ Ω m² along a, 35.5 along c and 806 along b, with a harmonic mean of 45.3."]}, "run_times": {"this_property": ["r²SCAN+rVV10 single point with band energies, 7 runs (12 atoms, 120 k-points): from 17 s (bands at 48 k-points) to 93 s (bands at 320 k-points) on 16 vCPUs, summing to 5.9 min.", "BoltzTraP2, band interpolation and Boltzmann transport, 4 runs (12 atoms, 6 bands): from 2 s (48 irreducible k-points) to 9 s (705 irreducible k-points) on 4 vCPUs (Intel Xeon), summing to 16 s.", "Together these used 96 vCPU-minutes."]}}